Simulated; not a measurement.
{"formula": "Y2Ir4GaSn3", "space_group": "P-4m2", "property": "Mössbauer parameters", "of": {"nucleus": "193Ir"}, "method": {"name": "r²SCAN", "program": "dft", "known_error": "These runs use's own PAW data, which differ from the ground state's."}, "notes": ["Spin–orbit coupling is left out, which can move the gradients at and beside Ir and Sn. In our tests it moved some heavy elements' by next to nothing, and Bi's in Bi₂Se₃ by over half."], "structure": {"cell": {"a": 4.307, "c": 10.923}, "sites": [["Y", "2g", 0, 0.5, 0.2514], ["Ir", "1a", 0, 0, 0], ["Ir", "1b", 0.5, 0.5, 0], ["Ir", "2g", 0, 0.5, 0.6316], ["Ga", "1c", 0.5, 0.5, 0.5], ["Sn", "1d", 0, 0, 0.5], ["Sn", "2g", 0, 0.5, 0.8655]], "relaxed_in": "r²SCAN", "starting_structure": "a guess, made by putting other elements into a known structure and scaling its cell"}, "values": {"sites": {"Ir1": {"isomer_shift_mm_per_s": -0.83, "quadrupole_splitting_mm_per_s": 1.38, "Vzz_1e21_V_per_m2": 8.95, "asymmetry": 0, "Vzz_axis": "along c"}, "Ir2": {"isomer_shift_mm_per_s": -0.84, "quadrupole_splitting_mm_per_s": 1.39, "Vzz_1e21_V_per_m2": 9.01, "asymmetry": 0, "Vzz_axis": "along c"}, "Ir3": {"isomer_shift_mm_per_s": 0.54, "quadrupole_splitting_mm_per_s": 1.25, "Vzz_1e21_V_per_m2": 7.98, "asymmetry": 0.31, "Vzz_axis": "at right angles to c"}}, "mean_isomer_shift_mm_per_s": -0.15}, "ground_state": {"method": "r²SCAN", "program": "dft", "energy_above_hull_meV_per_atom": 104, "magnetic_order": "none"}, "notes_on_the_results": {"notes": ["The parameters are for atoms at rest. Velocities are for the γ ray of 73 keV. The splitting has the sign of eQVzz, for the ground level's tabulated quadrupole moment Q of +751 mb (Stone, IAEA, INDC(NDS)-0833, 2021). A site's number counts its element's sites in the structure's order.", "By Löwdin's projections in the DFT code, Ir1's d orbitals hold 8.20 electrons, and dxy + dx²−y² − (dxz + dyz)/2 − dz² is −0.13, with z along the axis of Vzz; Ir2's d orbitals hold 8.19 electrons, and dxy + dx²−y² − (dxz + dyz)/2 − dz² is −0.12, with z along the axis of Vzz; Ir3's d orbitals hold 8.27 electrons, and dxy + dx²−y² − (dxz + dyz)/2 − dz² is −0.01, with z along the axis of Vzz. These counts move charge from anions to cations, so they compare only between sites with like neighbours, and to about 0.03 electron. A positive imbalance makes Vzz more positive, but uneven p orbitals, which aren't counted, often outweigh it.", "The isomer shift is against Ir metal, from the density at the nucleus by a straight line that is fitted to the measured shifts of 7 sites. So few sites make the known error itself unsure, and five of them are complex ions, which we calculated in salts of our own choice."]}, "run_times": {"this_property": ["r²SCAN single point with electric field gradients (10 atoms, 1,960 k-points): 7.9 min on 4 vCPUs (Intel Xeon).", "r²SCAN single point with electric field gradients on a coarser k-mesh as a check (10 atoms, 968 k-points): 39 s on 4 vCPUs (Intel Xeon).", "r²SCAN single point (10 atoms, 432 k-points): 32 s on 4 vCPUs (AMD EPYC).", "Together these used 36 vCPU-minutes."]}}